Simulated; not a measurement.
{"formula": "C12H6O4·2H2O", "space_group": "P-1", "property": "refractive index and optical absorption", "method": {"name": "r²SCAN+rVV10 by independent particles, moved to HSE06's gap, without excitons, local fields, phonons or spin–orbit coupling", "program": "dft", "known_error": "In our tests on three crystals of molecules or rare-gas atoms the refractive index was 6 to 9% too high, partly because their relaxed cells are denser than the measured ones."}, "notes": ["Local fields, which are strong in a molecule or a molecular ion, would lower the index most along its bonds, and can halve the birefringence, though they hardly changed a carbonate's.", "The onsets rest on HSE06's gap, which is too narrow in such crystals, and leave out excitons, which lower a real edge and so take back much of that error, or reverse it. In our two tests, that gap lay 0.3 and 0.4 eV above the measured edge of absorption.", "Coordinates of k are in the reciprocal axes of the conventional cell.", "The remaining notes are on the crystal's structure and ground state.", "In a crystal of molecules, the gap in r²SCAN+rVV10 was typically 35 to 45% narrower than by G₀W₀ in our tests."], "values": {"refractive_index_at_long_wavelengths": 1.86, "electronic_permittivity": 3.59, "refractive_index_at_589_nm": 1.97, "refractive_index_at_589_nm_by_polarisation": {"at 23° from a": 1.52, "at 34° from b": 1.77, "at 50° from c": 2.61}, "birefringence_at_long_wavelengths": 0.855, "birefringence_at_589_nm": 1.087, "abbe_number": 9.1, "onset_of_direct_absorption_at_1_per_μm_eV": 3.66, "onset_above_band_gap_eV": 0.2, "onset_of_direct_absorption_at_10_per_μm_eV": 3.66, "direct_absorption_at_589_nm_per_μm": 0, "efficiency_of_an_ideal_solar_cell_0.5_μm_thick_by_direct_absorption_percent": 0.6}, "structure": {"cell": {"a": 3.609, "b": 6.086, "c": 12.569, "alpha": 100.31, "beta": 87.88, "gamma": 96.18}, "sites": [["C", "2i", 0.0366, 0.4553, 0.1042], ["C", "2i", 0.1161, 0.7119, 0.9758], ["C", "2i", 0.153, 0.6696, 0.0809], ["C", "2i", 0.2993, 0.8409, 0.1642], ["C", "2i", 0.4363, 0.842, 0.677], ["C", "2i", 0.4171, 0.9873, 0.237], ["H", "2i", -0.022, 0.2804, 0.5143], ["H", "2i", 0.0698, 0.4239, 0.185], ["H", "2i", 0.1958, 0.1701, 0.5916], ["H", "2i", 0.2098, 0.8761, 0.9571], ["H", "2i", 0.3481, 0.5152, 0.6331], ["O", "2i", 0.117, 0.3135, 0.5812], ["O", "2i", 0.2674, 0.8879, 0.6014], ["O", "2i", 0.496, 0.6397, 0.6874]], "relaxed_in": "r²SCAN+rVV10", "starting_structure": "a measured one from the Crystallography Open Database"}, "ground_state": {"method": "r²SCAN+rVV10", "program": "dft", "energy_above_hull_meV_per_atom": 294, "magnetic_order": "none"}, "notes_on_the_results": {"notes": ["Every transition is moved up by 0.69 eV, which makes the least direct gap 3.66 eV, as in HSE06. The band gap in HSE06 is 3.47 eV, and without phonons nothing is absorbed between the two.", "The transition across r²SCAN+rVV10's least direct gap, at the zone-boundary point k = (0, 0, 0.5), is allowed: its Kane energy 2|p|²/m is 3.09 eV, as a mean over polarisations.", "Some polarisation reaches 1 per μm at 3.66 eV, and at 3.79 eV all of them do, a spread of 0.13 eV. The first polarisation lies at 55° from c and the last at 38° from b, 88° apart.", "Up to 11 eV, the mean ε₂, smoothed by 0.1 eV, has 6 peaks, of which the lowest in energy and the most prominent are 17 at 3.7 eV, 2.7 at 5.9 eV, 2.5 at 6.8 eV and 2.8 at 7.6 eV.", "The mean indices, the absorption, its onsets and the efficiency are from n and k averaged over the three principal polarisations, whose permittivities are the eigenvalues of the complex tensor. The electronic permittivity is the mean of those eigenvalues in the static limit, and so needn't be the mean index squared.", "At photon energies where a polarisation has a negative ε₁ and an ε₂ under 0.05, it reflects light and hardly absorbs it, so its k counts as zero in the absorption, the onsets and the efficiency.", "The remaining notes are on the crystal's structure and ground state.", "Its volume ends 11% smaller than in the measured structure from which it began. The calculation leaves out thermal and zero-point expansion."]}, "run_times": {"this_property": ["HSE06 single point with band energies (28 atoms, 42 k-points, bands at 9 k-points): 21 s on 16 vCPUs (AMD EPYC).", "r²SCAN+rVV10 single point with independent-particle optics (28 atoms, 80 k-points, 114 bands, k·p interpolation between the k-points): 17 s on 16 vCPUs (AMD EPYC).", "r²SCAN+rVV10 single point with independent-particle optics (28 atoms, 80 k-points, 1 k-point for the optics, 40 empty bands): 15 s on 16 vCPUs (AMD EPYC).", "Together these used 14 vCPU-minutes."]}}